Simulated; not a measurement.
{"formula": "CrMo2Se4S2", "space_group": "Pc", "property": "relaxed structure and formation energy", "method": {"name": "r²SCAN+rVV10", "program": "dft", "known_error": "On layered crystals in our tests, it missed measured formation enthalpies by 0.08 eV per atom and volumes by 1.9% on average. Its competing phases and elements may have used any of our builds. Put on one zero, their energies agreed within 0.13 meV per atom in nine of ten, but about one magnetic run in fifty ended in another state."}, "notes": ["DFT took every step of the relaxation. No distortion of lower symmetry was looked for, except any that an order of spins or orbitals brings, so the crystal may be unstable against one.", "The hull is built from a list of measured and predicted phases of these elements, in the same method. Most of those were relaxed by a learned potential and then loosely by DFT, which in a few left the potential's cell as it was.", "In our tests the cohesive energies of 22 transition metals missed by 0.4 eV per atom on average, and a compound carries its elements' errors in proportion.", "The states at the Fermi level are averaged over about 0.1 eV.", "A label such as Mo1 counts that element's sites, in the structure's order.", "Our list of phases has no other structure of this formula, so none was compared.", "Without a U, r²SCAN+rVV10 can turn an insulating sulfide or selenide with moments into a metal, as r²SCAN did GaV₄S₈ in our tests, though most such metals had no gap in HSE06 either.", "r²SCAN+rVV10 can give a metal moments that are too large, or that the real one lacks, and can choose the wrong order."], "values": {"formation_energy_eV_per_atom": -0.724, "energy_above_hull_meV_per_atom": 93, "cohesive_energy_eV_per_atom": 4.36, "band_gap_eV": 0.0, "states_at_fermi_level_per_eV_per_atom": 0.2, "unenhanced_sommerfeld_coefficient_mJ_per_K2_per_mol_of_atoms": 0.47, "density_g_per_cm3": 5.93, "volume_Å3_per_atom": 19.43, "magnetic_order": "antiferromagnetic", "kind_of_order_is_decided_in_this_method": true, "net_moment_μB_per_formula_unit": 0.0, "dimensions_of_bonding": 2, "is_polar": true, "nearest_neighbours_Å": {"Cr–S": 2.36, "Mo–Se": 2.52}, "neighbours": {"Cr": "6 S at 2.36 Å [CrS₆ trigonal prism]", "Mo1 and Mo2": "6 Se at 2.52 Å and 6 Mo at 3.26 to 3.27 Å [MoSe₆ trigonal prism]", "Se1, Se2, Se3 and Se4": "3 Mo at 2.52 Å", "S1 and S2": "3 Cr at 2.36 Å"}, "shortest_distances_of_other_pairs_Å": {"Cr–Cr": 3.25}, "lowest_mixture_of_other_formulas": [{"formula": "MoSe2", "space_group": "R3m", "share_of_atoms": 0.417, "formation_energy_eV_per_atom": -0.754, "structure_is_from": "the Materials Project"}, {"formula": "Cr2S3", "space_group": "R-3", "share_of_atoms": 0.278, "formation_energy_eV_per_atom": -1.059, "structure_is_from": "the Materials Project"}, {"formula": "Mo3Se4S2", "space_group": "Cmcm", "share_of_atoms": 0.25, "formation_energy_eV_per_atom": -0.834, "structure_is_from": "our own calculations"}, {"formula": "Se", "share_of_atoms": 0.056}], "energy_above_that_mixture_meV_per_atom": 93}, "structure": {"cell": {"a": 19.024, "b": 3.267, "c": 5.654, "beta": 95.69}, "sites": [["Cr", "2a", 0, 0.2468, 0], ["Mo", "2a", 0.3255, 0.25, 0.7762], ["Mo", "2a", 0.6719, 0.25, 0.5584], ["Se", "2a", 0.2373, 0.2499, 0.4134], ["Se", "2a", 0.4137, 0.25, 0.4722], ["Se", "2a", 0.5838, 0.25, 0.8624], ["Se", "2a", 0.7602, 0.2498, 0.9213], ["S", "2a", 0.0749, 0.2537, 0.6918], ["S", "2a", 0.9249, 0.2535, 0.6417]], "relaxed_in": "r²SCAN+rVV10", "before_relaxation": {"source": "a calculated one from the Alexandria database", "space_group": "P3m1", "cell": {"a": 3.241, "c": 21.686}, "sites": [["Cr", "1a", 0, 0, 0], ["Mo", "1a", 0, 0, 0.3453], ["Mo", "1b", "1/3", "2/3", 0.6815], ["Se", "1a", 0, 0, 0.6029], ["Se", "1a", 0, 0, 0.7601], ["Se", "1b", "1/3", "2/3", 0.2667], ["Se", "1b", "1/3", "2/3", 0.4238], ["S", "1b", "1/3", "2/3", 0.0655], ["S", "1b", "1/3", "2/3", 0.9345]]}}, "notes_on_the_results": {"notes": ["The crystal's structure is within 0.1 Å of space group R3m.", "The crystal's relaxation began in space group P3m1 with 9 atoms in the primitive cell, and didn't keep that symmetry.", "Through its 6 S, Cr shares edges with 6 Cr. Through its 6 Se, each Mo shares edges with 6 Mo.", "The strongest bonds, judged by their lengths, form layers, and the shortest contact between those is Se–S at 3.60 Å.", "The formation energy is relative to antiferromagnetic bcc Cr, bcc Mo, trigonal Se and orthorhombic S₈.", "Its Fermi level lies about 0.8 eV below a gap of about 0.6 eV, with 4 holes between them for every 36 atoms."]}, "run_times": {"relaxation_and_ground_state": ["The learned potential PET-OMat, first guess at the structure, which DFT may not use (9 atoms): 13 s on 4 vCPUs (AMD EPYC).", "r²SCAN+rVV10 single point, 22 runs (9 atoms): from 14 s (225 k-points, light settings) to 50 s (98 k-points, spin-polarised) on 4 vCPUs (AMD EPYC), summing to 10 min.", "r²SCAN+rVV10 single point, 38 runs (spin-polarised): from 10 s (9 atoms, 288 k-points, light settings) to 4.0 min (36 atoms, 144 k-points, light settings) on 16 vCPUs (AMD EPYC), summing to 31 min.", "r²SCAN+rVV10 relaxation, 32 runs (spin-polarised): from 10 s (9 atoms, 144 k-points, 2 steps) to 18 min (36 atoms, 60 k-points, 15 steps) on 16 vCPUs, summing to 87 min.", "r²SCAN+rVV10 single point (36 atoms, 144 k-points, spin-polarised, light settings): 12 min on 16 vCPUs (AMD EPYC).", "r²SCAN+rVV10 relaxation (36 atoms, 60 k-points, spin-polarised, 11 steps): 86 min on 16 vCPUs (AMD EPYC).", "r²SCAN+rVV10 single point with band energies (36 atoms, 144 k-points, bands at 129 k-points, spin-polarised): 5.5 min on 16 vCPUs (AMD EPYC).", "Together these used 60 vCPU-hours."]}}